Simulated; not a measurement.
{"guest": "In", "face": "C54-TiSi₂(131)", "about": "In in place of Ti, from the face inwards. That bears on whether it gathers at the face of a growing film of TiSi2, or is buried in it. The face was cut from the crystal with a = 4.81, b = 8.27, c = 8.54 Å, with Si and Ti outermost.", "method": "Plane-wave PAW DFT in VASP 6.6.1, with its usual datasets at 450 eV. rev-vdW-DF2 made the structures, from the proposals of the learned potential PET-MAD. RPBE, BEEF-vdW and r²SCAN+rVV10 are single points on those, with all lengths scaled to each one's own lattice. The face is an ideal one, in a small cell with no other defect, and energies are electronic unless they say otherwise. The slab is Ti20Si40, 9.8 Å thick with its lowest 18 atoms held, in a cell of 0.74 nm² by 23.3 Å. Its k-mesh is 3×2 shifted for structures and 4×4 shifted for energies, which are extrapolated from a Gaussian smearing of 0.2 eV, and have a dipole correction. The slab's runs have no spin, and each state was tested for a magnet from one start in rev-vdW-DF2. Against rev-vdW-DF2's, lengths are +0.7% in RPBE, -0.1% in BEEF-vdW, -0.4% in r²SCAN+rVV10. The guest is counted from InH3 less 3/2 H2, in the gas, and the atom that it replaces from solid Ti, which needn't be in equilibrium with this compound.", "search": "One Ti atom was replaced in each of 4 of its planes. At each site, PET-MAD relaxed 32 starts up to 1.5 Å off the site, and DFT the lowest one or two that stayed within 2.4 Å of it and left the other atoms on theirs. Any structure in which whole planes of the film had slid was set aside, even if lower, since these values are for the unfaulted film. The guest may be lower between the atoms, on top of the face, or where a neighbour has filled the site, none of which is sought here, and nor is any barrier.", "known_errors": ["Our check against measurements, mostly quoted ones, had only lone atoms in pure metals, with no halogen and only two on a lattice site. It added the interstitials' zero-point energies. For the deepest H's energy against the enthalpy of solution in the bulk, in 14 cases (H), rev-vdW-DF2 was off by a mean 0.11 eV (24% of their mean size), and by 21% in the changes between them, which met our mark. The first figure is 42% in RPBE, 52% in BEEF-vdW and 23% in r²SCAN+rVV10. For the face's state against the deepest, beside the enthalpy of segregation, in 15 cases (C, S, Si and H), rev-vdW-DF2 was off by a mean 0.29 eV (23% of their mean size), and by 56% in the changes between them, which missed our mark. The first figure is 25% in RPBE, 25% in BEEF-vdW and 30% in r²SCAN+rVV10. Those on a lattice site were off by 0.70 eV (50%) and 0.75 eV (79%), against measurements that we had marked beforehand as weak.", "In random samples, the differences between a case's states and tops moved by a mean 0.01 eV (1% of their mean size) and at most 0.10 eV, in 174 cases, with two more k-points each way in rev-vdW-DF2. Lone atoms' formation energies then moved by a mean 0.01 eV (1% of their mean size) and at most 0.14 eV, in 171 cases. The Bader charges' grid wasn't tested.", "Our DFT code, a second code with its own datasets, differed on the energies between states and tops by a mean 0.02 eV (1% of their mean size) and at most 0.14 eV, in 122 cases, and in r²SCAN+rVV10 by a mean 0.02 eV (1% of their mean size) and at most 0.15 eV, in 122 cases. It didn't repeat the formation energies.", "On lattice sites, a larger slab moved those differences in rev-vdW-DF2 by a mean 0.11 eV (13% of their mean size) and at most 0.53 eV, in 18 cases, and the formation energies by a mean 0.09 eV (5% of their mean size) and at most 0.59 eV, in 20 cases.", "Between the atoms, a larger slab moved those differences in rev-vdW-DF2 by a mean 0.08 eV (4% of their mean size) and at most 0.37 eV, in 9 cases, and the formation energies by a mean 0.05 eV (4% of their mean size) and at most 0.20 eV, in 9 cases.", "With three times the starts, on the same potential, 1 of 119 states and 1 of 15 tops were new or over 0.05 eV lower."], "sites": [{"site_under_the_outermost_atoms_Å": 0.0, "the_guest_lies": "in the site", "formation_energy_eV": {"rev-vdW-DF2": -1.09, "RPBE": -0.63, "BEEF-vdW": -0.91, "r²SCAN+rVV10": -0.83, "range": "0.46 eV, 53% of their mean size", "signs": "agree"}, "energy_over_that_at_4.6_Å_eV": {"rev-vdW-DF2": -2.77, "RPBE": -2.66, "BEEF-vdW": -2.85, "r²SCAN+rVV10": -2.69, "range": "0.19 eV, 7% of their mean size", "signs": "agree"}, "in_rev-vdW-DF2": {"move_off_the_site_Å": 0.73, "height_over_the_clean_face's_outermost_atoms_Å": 0.66, "nearest_neighbours_Å": {"Si": [2.86, 2.91, 2.94, 3.01, 3.05, 3.32, 3.35], "Ti": [3.24]}, "bader_charge_e": 0.29, "largest_move_of_a_film_atom_Å": 0.33, "it_and_its_neighbours_Å": "In 0.00 0.00 0.66; Si 0.70 2.40 -0.72; Si -1.44 -2.16 -0.66; Si 2.86 -0.09 -0.02; Si 1.61 -2.23 -0.57; Si -3.00 0.06 0.11; Ti -1.95 2.26 -0.59; Si 1.55 0.46 -2.24; Si -1.36 0.51 -2.37"}}, {"site_under_the_outermost_atoms_Å": 0.6, "the_guest_lies": "beside or over the vacancy, rather than in it", "formation_energy_eV": {"rev-vdW-DF2": 0.17, "RPBE": 0.56, "BEEF-vdW": 0.31, "r²SCAN+rVV10": 0.37, "range": "0.39 eV, 111% of their mean size", "signs": "agree"}, "energy_over_that_at_4.6_Å_eV": {"rev-vdW-DF2": -1.5, "RPBE": -1.47, "BEEF-vdW": -1.62, "r²SCAN+rVV10": -1.5, "range": "0.15 eV, 10% of their mean size", "signs": "agree"}, "in_rev-vdW-DF2": {"move_off_the_site_Å": 1.19, "height_over_the_clean_face's_outermost_atoms_Å": -0.03, "nearest_neighbours_Å": {"Si": [2.72, 2.73, 2.88, 2.96, 3.08, 3.27], "Ti": [3.27, 3.31]}, "bader_charge_e": 0.33, "largest_move_of_a_film_atom_Å": 1.19, "it_and_its_neighbours_Å": "In 0.00 0.00 -0.03; Si -1.02 2.47 0.47; Si 0.45 -2.69 -0.05; Si 2.28 1.74 0.10; Si -0.56 0.15 -2.93; Si -2.87 -1.04 -0.47; Si 3.17 -0.34 -0.74; Ti 0.89 2.21 -2.27; Ti -1.16 -2.24 -2.17"}}, {"site_under_the_outermost_atoms_Å": 2.8, "the_guest_lies": "in the site", "formation_energy_eV": {"rev-vdW-DF2": 1.78, "RPBE": 2.18, "BEEF-vdW": 2.11, "r²SCAN+rVV10": 2.03, "range": "0.40 eV, 20% of their mean size", "signs": "agree"}, "energy_over_that_at_4.6_Å_eV": {"rev-vdW-DF2": 0.11, "RPBE": 0.14, "BEEF-vdW": 0.17, "r²SCAN+rVV10": 0.17, "range": "0.06 eV, 41% of their mean size", "signs": "agree"}, "in_rev-vdW-DF2": {"move_off_the_site_Å": 0.08, "height_over_the_clean_face's_outermost_atoms_Å": -2.76, "nearest_neighbours_Å": {"Si": [2.72, 2.72, 2.74, 2.78, 2.88, 2.88, 2.95, 3.04, 3.1, 3.29], "Ti": [3.09, 3.09, 3.21, 3.3]}, "bader_charge_e": 0.25, "largest_move_of_a_film_atom_Å": 0.7, "it_and_its_neighbours_Å": "In 0.00 0.00 -2.76; Si -1.52 2.21 -2.32; Si -0.65 -2.51 -1.94; Si 0.66 -1.74 -4.77; Si 1.55 2.18 -2.02; Si 2.88 0.03 -2.84; Si -2.88 0.03 -2.82; Si 1.43 0.76 -5.23; Si -1.48 0.73 -5.31; Ti 2.01 -2.29 -2.25; Ti 0.00 1.46 -0.04; Si 1.58 -0.68 -0.18; Ti -2.07 -1.68 -4.56; Si -1.53 -0.57 0.10; Ti -0.03 2.77 -4.56"}}, {"site_under_the_outermost_atoms_Å": 4.6, "the_guest_lies": "in the site", "formation_energy_eV": {"rev-vdW-DF2": 1.67, "RPBE": 2.03, "BEEF-vdW": 1.94, "r²SCAN+rVV10": 1.87, "range": "0.36 eV, 19% of their mean size", "signs": "agree"}, "in_rev-vdW-DF2": {"move_off_the_site_Å": 0.11, "height_over_the_clean_face's_outermost_atoms_Å": -4.49, "nearest_neighbours_Å": {"Si": [2.72, 2.72, 2.72, 2.73, 2.88, 2.89, 2.95, 3.0, 3.07, 3.09], "Ti": [3.19, 3.19, 3.21, 3.29]}, "bader_charge_e": 0.25, "largest_move_of_a_film_atom_Å": 0.35, "it_and_its_neighbours_Å": "In 0.00 0.00 -4.49; Si 1.49 -2.20 -5.06; Si -0.68 1.82 -2.59; Si 0.65 2.52 -5.31; Si -1.50 -2.15 -5.27; Si 2.88 0.04 -4.52; Si -2.89 0.03 -4.53; Si -1.49 -0.76 -2.06; Si 1.45 0.60 -7.05; Si -1.51 0.66 -7.09; Si 1.53 -0.70 -1.90; Ti 0.03 -2.70 -2.79; Ti -2.05 2.35 -5.16; Ti 2.06 1.74 -2.74; Ti -0.02 -1.44 -7.45"}}], "run_times": ["rev-vdW-DF2 single points on a crystal at several volumes in VASP, 2 runs (2 to 6 atoms): 539 to 784 s each on 16 vCPUs (AMD EPYC).", "RPBE single points on a crystal at several volumes in VASP, 2 runs (2 to 6 atoms): 63 to 281 s each on 16 vCPUs (AMD EPYC).", "BEEF-vdW single points on a crystal at several volumes in VASP, 2 runs (2 to 6 atoms): 542 to 917 s each on 16 vCPUs (AMD EPYC).", "r²SCAN+rVV10 single points on a crystal at several volumes in VASP, 2 runs (2 to 6 atoms): 160 to 1,004 s each on 16 vCPUs (AMD EPYC).", "a search with the learned potential PET-MAD, 5 runs (60 atoms): 40 to 98 s each on 16 vCPUs (AMD EPYC, Intel Xeon).", "rev-vdW-DF2 relaxation of a slab in VASP, with the learned potential PET-MAD choosing the steps, 8 runs (60 atoms): 890 to 2,102 s each on 16 vCPUs (AMD EPYC, Intel Xeon).", "rev-vdW-DF2 single point on a slab in VASP, with Bader's charges by critic2, 5 runs (60 atoms): 597 to 3,555 s each on 16 vCPUs (AMD EPYC, Intel Xeon).", "RPBE, BEEF-vdW and r²SCAN+rVV10 single points on a slab in VASP, 5 runs (60 atoms): 2,307 to 5,647 s each on 16 vCPUs (AMD EPYC, Intel Xeon).", "rev-vdW-DF2 test for spin in VASP, 5 runs (60 atoms): 1,679 to 6,384 s each on 16 vCPUs (AMD EPYC, Intel Xeon).", "rev-vdW-DF2 relaxation of a molecule, and its single points in four functionals, in VASP, 2 runs (2 to 4 atoms): 132 to 344 s each on 16 vCPUs (AMD EPYC)."]}